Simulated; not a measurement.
{"formula": "RbAsF6", "space_group": "R-3", "property": "Seebeck coefficient against doping and temperature", "of": {"carriers": "electrons"}, "method": {"name": "Boltzmann equation at a constant relaxation time, on HSE06's bands with spin–orbit coupling, as our own script fitted them to its levels and r²SCAN's", "program": "The DFT code and BoltzTraP2 26.3.1", "known_error": "In our only tests with gaps over 1 eV in r²SCAN, on three oxides and TiCoSb, whose gaps reach 2.2 eV, it fell short of all 14 measured coefficients, typically by a third."}, "notes": ["BoltzTraP2 interpolated the bands from 86 k-points that symmetry leaves distinct, and misses further points near the edges by about 1 meV.", "Each mass is that of one parabolic band with as many electrons and the same conductivity or Seebeck coefficient.", "The values without an axis are for grains of all orientations side by side.", "While one sign of carrier conducts, the coefficient depends on how the relaxation time changes with energy, and not on its length. The second set of values has scattering in proportion to the density of states, which in doped crystals missed measurements by more, nearly always falling short, and sometimes had the wrong sign.", "The highest power factor is sought among the dopings of 10¹⁷ to 10²¹ per cm³ that give the coefficient the carriers' own sign, and leave the Fermi level within 0.5 eV of the gap.", "Doping only moves the Fermi level in the static crystal's bands, which is crude at 10²¹ per cm³. Phonon drag and polarons are left out, and whether the crystal can be so doped or so heated isn't calculated.", "The remaining notes are on the crystal's structure and ground state.", "The gap of a halide in r²SCAN is typically 25 to 35% too narrow, by our tests."], "structure": {"cell": {"a": 7.459, "c": 7.481}, "sites": [["Rb", "3a", 0, 0, 0], ["As", "3b", 0, 0, 0.5], ["F", "18f", 0.0612, 0.2126, 0.6357]], "relaxed_in": "r²SCAN", "starting_structure": "a calculated one from the Materials Project"}, "values": {"net_doping_per_cm3": [1e+18, 1e+19, 1e+20, 1e+21], "seebeck_coefficient_microvolt_per_K": {"300 K": [-464, -270, -104, -25], "600 K": [-556, -359, -174, -49], "900 K": [-610, -412, -221, -71]}, "seebeck_coefficient_with_scattering_by_density_of_states_microvolt_per_K": {"300 K": [-413, -222, -70, -5], "600 K": [-503, -307, -127, -12], "900 K": [-554, -356, -167, -21]}, "seebeck_coefficient_by_axis_microvolt_per_K": {"a": {"300 K": [-464, -270, -104, -25], "600 K": [-556, -358, -173, -49], "900 K": [-609, -411, -220, -70]}, "c": {"300 K": [-465, -270, -104, -26], "600 K": [-556, -359, -174, -50], "900 K": [-610, -413, -222, -73]}}, "conductivity_over_relaxation_time_1e18_per_ohm_m_s": {"300 K": [0.034, 0.34, 3.3, 25], "600 K": [0.032, 0.32, 3.1, 24], "900 K": [0.03, 0.3, 2.9, 23]}, "conductivity_over_relaxation_time_by_axis_1e18_per_ohm_m_s": {"a": {"300 K": [0.035, 0.35, 3.3, 25], "600 K": [0.033, 0.33, 3.2, 24], "900 K": [0.031, 0.31, 3.0, 23]}, "c": {"300 K": [0.032, 0.32, 3.1, 24], "600 K": [0.031, 0.31, 3.0, 23], "900 K": [0.029, 0.29, 2.8, 22]}}, "fermi_level_above_the_conduction_band_bottom_eV": {"300 K": [-0.07, -0.01, 0.09, 0.39], "600 K": [-0.21, -0.08, 0.06, 0.38], "900 K": [-0.36, -0.18, 0.02, 0.36]}, "conductivity_mass_in_electron_masses": {"300 K": [0.83, 0.83, 0.86, 1.1], "600 K": [0.87, 0.88, 0.91, 1.2], "900 K": [0.94, 0.94, 0.97, 1.3]}, "seebeck_mass_in_electron_masses": {"300 K": [0.8, 0.8, 0.81, 0.83], "600 K": [0.81, 0.81, 0.82, 0.83], "900 K": [0.82, 0.82, 0.82, 0.82]}, "highest_power_factor_over_relaxation_time_1e10_W_per_m_K2_s": {"300 K": 3.6, "600 K": 9.7, "900 K": 16}, "doping_at_that_power_factor_per_cm3": {"300 K": 6e+19, "600 K": 2e+20, "900 K": 3e+20}, "seebeck_coefficient_at_that_power_factor_microvolt_per_K": {"300 K": -137, "600 K": -141, "900 K": -150}, "gap_of_these_bands_eV": 8.25}, "ground_state": {"method": "r²SCAN", "program": "dft", "energy_above_hull_meV_per_atom": 0, "magnetic_order": "none"}, "notes_on_the_results": {"notes": ["The bands are r²SCAN's, corrected by a fit to HSE06's own levels at 53 k-points. Near the edges the fit misses a point that is left out of it by about 2 meV, on average.", "The bands have a gap of 8.25 eV, against a gap of 6.65 eV in r²SCAN with spin–orbit coupling.", "Within 0.3 eV of their bottom, the conduction bands have minima at Γ (one valley)."]}, "run_times": {"this_property": ["r²SCAN+SOC single point with band energies, 2 runs (8 atoms, 81 k-points): 8 s (bands at 51 k-points) and 11 s (bands at 56 k-points) on 16 vCPUs (AMD EPYC).", "r²SCAN+SOC single point with band energies, 2 runs (8 atoms, 81 k-points): 11 s (bands at 3 k-points) and 12 s (bands at 12 k-points) on 4 vCPUs (AMD EPYC).", "Gaussian-process model of a hybrid's correction to the bands, 3 runs: 1 to 2 s each on 4 vCPUs (AMD EPYC), summing to 4 s.", "HSE06+SOC single point with band energies, 2 runs (8 atoms, 54 k-points, light settings): 53 s (bands at 18 k-points) and 54 s (bands at 23 k-points) on 16 vCPUs (AMD EPYC).", "BoltzTraP2, band interpolation and Boltzmann transport (8 atoms, 10 bands, 86 irreducible k-points): 7 s on 4 vCPUs (AMD EPYC).", "BoltzTraP2, band interpolation and search for valleys (8 atoms, 10 bands, 86 irreducible k-points): 3 s on 4 vCPUs (AMD EPYC).", "Together these used 36 vCPU-minutes."]}}